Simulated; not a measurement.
{"formula": "YSc2", "space_group": "Cmcm", "property": "plasma frequency and Fermi velocity", "method": {"name": "r²SCAN", "program": "The DFT code and BoltzTraP2 26.3.1", "known_error": "In our tests on 28 metals, its plasma frequencies missed the measured ones by 13% in the median and were mostly too high, most of all in the magnets Fe and FeSn, at 1.7 and 2.6 times the measured."}, "notes": ["BoltzTraP2 interpolated the bands from 220 irreducible k-points. The sums over the Fermi surface are at 300 K, without spin–orbit coupling. The plasma frequency is Drude's, unscreened. All electrons are taken to have one mean free path λ, which isn't calculated. Correlations that make electrons heavier are left out.", "These are the figures of the magnetic order that is given, and can change much with that order.", "The remaining notes are on the crystal's structure and ground state.", "r²SCAN can give a metal moments that are too large, or that the real one lacks, and can choose the wrong order."], "structure": {"cell": {"a": 3.418, "b": 17.701, "c": 5.513}, "sites": [["Y", "4c", 0, 0.1101, 0.25], ["Sc", "4c", 0, 0.4439, 0.25], ["Sc", "4c", 0, 0.7789, 0.25]], "relaxed_in": "r²SCAN", "starting_structure": "a calculated one from the Alexandria database"}, "values": {"plasma_frequency_eV": 2.78, "rms_fermi_velocity_1e5_m_per_s": 3.05, "resistivity_times_mean_free_path_1e-16_ohm_m2": 20.2, "lowest_plasma_frequency_eV": 2.2, "highest_plasma_frequency_eV": 3.42, "resistivity_times_mean_free_path_along_best_axis_1e-16_ohm_m2": 13.5, "resistivity_times_mean_free_path_along_worst_axis_1e-16_ohm_m2": 32.1, "spin_polarisation_of_current_percent": 5}, "ground_state": {"method": "r²SCAN", "program": "dft", "energy_above_hull_meV_per_atom": 40, "magnetic_order": "ferromagnetic"}, "notes_on_the_results": {"notes": ["The plasma frequency is 3.42 eV along c, 2.57 along a and 2.20 along b, with a root mean square of 2.78.", "The resistivity times λ is 13.5 × 10⁻¹⁶ Ω m² along c, 23.1 along a and 32.1 along b, with a harmonic mean of 20.2.", "The mean plasma frequency is 2.01 eV for the majority spin and 1.91 eV for the minority spin, which add in squares. In these sums the two spins have 0.37 and 0.51 states per eV and atom, with root-mean-square velocities of 3.40 and 2.77 × 10⁵ m/s. With one relaxation time, the current's spin polarisation is 5%, in favour of the majority spin."]}, "run_times": {"this_property": ["r²SCAN single point with band energies, 3 runs (6 atoms, 560 k-points, spin-polarised): from 21 s (bands at 220 k-points) to 36 s (bands at 320 k-points) on 16 vCPUs (Intel Xeon), summing to 84 s.", "BoltzTraP2, band interpolation and Boltzmann transport, 2 runs (6 atoms, 15 bands): 3 s (96 irreducible k-points) and 3 s (220 irreducible k-points) on 4 vCPUs (AMD EPYC).", "Together these used 23 vCPU-minutes."]}}